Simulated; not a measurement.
{"formula": "YbC6", "space_group": "P6_3/mmc", "property": "orbital make-up of the electronic states", "method": {"name": "r²SCAN, with Löwdin's projections of the states", "program": "our DFT code", "known_error": "In our tests on 61 crystals, our DFT code and VASP agreed within 0.05 eV on a centre and 1 point on a share nine times in ten, but another choice of orbitals often changes a share by 10 to 60% of itself, and typically moves a centre by 0.1 eV, or by 0.3 for an early metal's d and 0.7 for a metal's p."}, "notes": ["Our DFT code projects the states on free atoms' orbitals, made orthogonal by Löwdin's method, and our own script averages over energy, so counts and shares are approximate.", "A shell's centre is the mean energy of the middle 80% of its filled states, over all its element's atoms, and its marks are the means around their 10% and 90% points. Its count includes its share of the bonds, so a formally empty shell has one too.", "Energies are from the Fermi level, and states are counted down to −12 eV, or −17 for Yb 5d and C 2p. A shell may have gaps between its marks, so its centre is a mean and needn't be a level. Weight in a distant band can pull a mark far out, and the centre too.", "Densities of states are of both spins, and are converged to about 5%, except beside narrow peaks and in dips. Those at the Fermi level are averaged over about 0.1 eV, so beside a steep edge they take in its tail.", "The rest of the states lies in shells that aren't named, such as most elements' outer s, or in no orbital, as between the atoms. Most metals' empty p shells aren't projected on, so their neighbours' counts and shares take in part of that weight.", "The d shell of Yb is wide enough to take in part of the neighbours' states, so its weight in the filled states and at the Fermi level can be too high.", "These states are calculated without spin–orbit coupling, which would split Yb 4f.", "The remaining notes are on the crystal's structure and ground state.", "r²SCAN binds trivalent Yb too weakly, by about 0.6 eV for each Yb atom beyond its usual error, and divalent YbCl₂ by 0.4, in our tests against measurement. It also puts Yb's filled 4f levels too high, which narrows the gap of a compound of divalent Yb or closes it."], "values": {"filled_shells": {"Yb 5d": {"electrons_per_atom": 1.2, "centre_eV": -3.17, "lower_mark_eV": -10.0, "upper_mark_eV": -0.3}, "Yb 4f": {"electrons_per_atom": 13.8, "centre_eV": -0.82, "lower_mark_eV": -1.0, "upper_mark_eV": -0.7}, "C 2p": {"electrons_per_atom": 2.9, "centre_eV": -8.12, "lower_mark_eV": -13.5, "upper_mark_eV": -3.3}}, "states_at_the_fermi_level_per_eV_per_atom": 0.25, "mean_states_per_eV_per_atom_in_ranges_from_the_fermi_level": {"−1.5 to 0 eV": 1.46, "−0.3 to 0 eV": 0.27, "0 to 0.3 eV": 0.24, "0 to 1.5 eV": 0.22}, "shares_at_the_fermi_level_percent": {"C 2p": 42, "Yb 4f": 23, "Yb 5d": 23, "the rest": 11}, "states_at_the_fermi_level_per_eV_per_atom_of_its_element": {"Yb 5d": 0.4, "Yb 4f": 0.41, "C 2p": 0.12}}, "structure": {"cell": {"a": 4.327, "c": 8.802}, "sites": [["Yb", "2c", "1/3", "2/3", 0.25], ["C", "12i", 0.3334, 0, 0]], "relaxed_in": "r²SCAN", "starting_structure": "a calculated one from the Materials Project"}, "ground_state": {"method": "r²SCAN", "program": "our DFT code", "energy_above_hull_meV_per_atom": 61, "magnetic_order": "none"}, "notes_on_the_results": {"notes": ["Within 1.5 eV of the Fermi level the density of states, per eV and atom and averaged over about 0.1 eV, is highest (7.50) at −0.80 eV. It stays above half of that from −0.93 to −0.73 eV. Within 1.5 eV of the Fermi level it is lowest (0.20) at +1.05 eV."]}, "run_times": {"this_property": ["Our DFT code, r²SCAN single point with density of states (14 atoms, 400 k-points, 2,592-point k-mesh for the density of states): 12 s on 16 vCPUs (AMD EPYC)."]}}